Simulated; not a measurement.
{"formula": "YbSe2", "space_group": "P4/nmm", "property": "orbital make-up of the electronic states", "method": {"name": "r²SCAN, with Löwdin's projections of the states", "program": "our DFT code", "known_error": "In our tests on 61 crystals, our DFT code and VASP agreed within 0.05 eV on a centre and 1 point on a share nine times in ten, but another choice of orbitals often changes a share by 10 to 60% of itself, and typically moves a centre by 0.1 eV, or by 0.3 for an early metal's d and 0.7 for a metal's p."}, "notes": ["Our DFT code projects the states on free atoms' orbitals, made orthogonal by Löwdin's method, and our own script averages over energy, so counts and shares are approximate.", "A shell's centre is the mean energy of the middle 80% of its filled states, over all its element's atoms, and its marks are the means around their 10% and 90% points. Its count includes its share of the bonds, so a formally empty shell has one too.", "Energies are from the Fermi level, and states are counted down to −12 eV, or −17 for Yb 5d and Se 4p. A shell may have gaps between its marks, so its centre is a mean and needn't be a level. Weight in a distant band can pull a mark far out, and the centre too.", "Densities of states are of both spins, and are converged to about 5%, except beside narrow peaks and in dips. Those at the Fermi level are averaged over about 0.1 eV, so beside a steep edge they take in its tail.", "The rest of the states lies in shells that aren't named, such as most elements' outer s, or in no orbital, as between the atoms. Most metals' empty p shells aren't projected on, so their neighbours' counts and shares take in part of that weight.", "The d shell of Yb is wide enough to take in part of the neighbours' states, so its weight in the filled states and at the Fermi level can be too high.", "These states are calculated without spin–orbit coupling, which would split Se 4p and Yb 4f.", "The remaining notes are on the crystal's structure and ground state.", "r²SCAN binds trivalent Yb too weakly, by about 0.6 eV for each Yb atom beyond its usual error, and divalent YbCl₂ by 0.4, in our tests against measurement. It also puts Yb's filled 4f levels too high, which narrows the gap of a compound of divalent Yb or closes it.", "r²SCAN can give a metal moments that are too large, or that the real one lacks, and can choose the wrong order."], "caution": "The crystal's structure or ground state is in some doubt; see the notes after the results.", "values": {"filled_shells": {"Yb 5d": {"electrons_per_atom": 1.9, "centre_eV": null, "lower_mark_eV": null, "upper_mark_eV": -1.2}, "Yb 4f": {"electrons_per_atom": 13.4, "centre_eV": -1.11, "lower_mark_eV": -1.7, "upper_mark_eV": -0.5}, "Se 4p": {"electrons_per_atom": 4.4, "centre_eV": -2.71, "lower_mark_eV": -5.2, "upper_mark_eV": -0.8}}, "states_at_the_fermi_level_per_eV_per_atom": 1.48, "mean_states_per_eV_per_atom_in_ranges_from_the_fermi_level": {"−1.5 to 0 eV": 3.14, "−0.3 to 0 eV": 0.85, "0 to 0.3 eV": 0.78, "0 to 1.5 eV": 0.26}, "shares_at_the_fermi_level_percent": {"Yb 4f": 81, "Se 4p": 17, "Yb 5d": 1, "the rest": 1}, "states_at_the_fermi_level_per_eV_per_atom_of_its_element": {"Yb 5d": 0.062, "Yb 4f": 3.58, "Se 4p": 0.37}}, "structure": {"origin_choice": 2, "cell": {"a": 3.977, "c": 8.625}, "sites": [["Yb", "2c", 0.25, 0.25, 0.2897], ["Se", "2a", 0.75, 0.25, 0], ["Se", "2c", 0.25, 0.25, 0.6331]], "relaxed_in": "r²SCAN", "starting_structure": "a calculated one from the Materials Project"}, "ground_state": {"method": "r²SCAN", "program": "our DFT code", "energy_above_hull_meV_per_atom": 40, "magnetic_order": "ferromagnetic", "kind_of_order_is_decided_in_this_method": false}, "notes_on_the_results": {"notes": ["Part of Yb 5d lies far down, among the s bands, which pull its lower mark down to −13.0 eV, and can pull its centre too, which comes out at −4.99 eV, so neither is given as a value.", "Within 1.5 eV of the Fermi level the density of states, per eV and atom and averaged over about 0.1 eV, is highest (9.88) at −1.25 eV. It stays above half of that from −1.38 to −1.07 eV. Within 1.5 eV of the Fermi level it is lowest (0.12) at +1.00 eV.", "The remaining notes are on the crystal's structure and ground state.", "Learned potentials relaxed some other structures of this formula and put them higher, and DFT didn't calculate them, so one may still be lower.", "A distortion to a lower symmetry strains the crystal by up to 0.4%, which is averaged out in the structure that is given.", "With an open 4f shell on Yb, the crystal may really have a gap: in our tests r²SCAN left none in NaYbS₂, to which HSE06 gave 2.2 eV.", "Spin–orbit coupling takes the ground state's density of states at the Fermi level from 1.48 to 2.84 per eV per atom. So large a change may come from a sharp peak, and is then unreliable.", "Spin–orbit coupling takes the ground state's largest spin moment from 0.53 to 0.34 μB."]}, "run_times": {"this_property": ["Our DFT code, r²SCAN single point with density of states (6 atoms, 324 k-points, 2,312-point k-mesh for the density of states, spin-polarised): 51 s on 16 vCPUs (AMD EPYC)."]}}